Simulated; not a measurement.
{"material": "amorphous Ta₀.₆Ga₀.₄O₂.₁ on GaN", "family": "amorphous insulators on GaN and silicon carbide", "design": {"channel": "GaN", "host": "Ta", "guest": "Ga", "share": 0.4, "nitrogen": 0}, "what": "one periodic stack of amorphous Ta₀.₆Ga₀.₄O₂.₁ and GaN(0001), with two interfaces", "formula": "Ga134Ta22H18N120O85", "method": "Quenched from the melt with the learned potential PET-MAD, and partly relaxed in r²SCAN with the channel's inner planes held. The barriers use this stack's line-up, HSE06 edges for the channel, and dielectric-dependent PBE0 edges for the vibrating glass. The channel is two mirrored halves, whose backs are capped with hydrogen and face each other across a gap.", "check_against_measurements": {"summary": "Barriers for holes were compared with 18 photoemission values from three groups, mostly of simple oxides on GaN. A change of insulator within one group's values was 0.63 eV off, against 1.03 eV for predicting no change, but among the metal oxides alone it was hardly better than predicting no change. Barriers for electrons failed the same check (1.6 eV off, no better than no change), and oxynitrides, the interface's own dipole and the other properties are unchecked.", "properties": {"barrier for holes": {"bar": "missed, with an error in a change of 0.63 eV, where 0.5 was allowed and predicting no change gives 1.03", "least_change_taken_as_resolved": "0.65 eV"}}, "failed": {"barrier for electrons": "an error in a change of 1.63 eV, against a bar of 0.50 and 1.60 for predicting no change"}}, "known_limit": "Against 12 measured cases on GaN and SiC, ten of this method's conduction edges were within about 0.8 eV, as often high as low. MgO's was about 3 eV too low, and that of an oxide of Al and Ti 1.5 eV too high. So a change in the barrier for electrons between insulators was no better than predicting none.", "caveats": ["By our own rule, a cell is partly crystallised if its cations' strongest Bragg peak is over half a perfect crystal's. Glassy ones have 0.15 to 0.4 of it, and some lie between.", "The hybrid's gaps of these glasses can miss those of real films by about 2 eV either way. Silica's is 9.9 eV against a measured 8.9 (Afanas'ev and Stesmans, 2000), and MgO's barriers on GaN are 2.3 eV for holes and 0.1 for electrons, against a measured 1.2 and 2.8 (Supardan and colleagues, 2019)."], "against_photoemission": "This very pair wasn't compared. In the check's Ta₂O₅ on GaN, the insulator's conduction edge over the channel's valence edge is 0.78 eV above one group's measured value, and the barrier for holes is 0.44 eV above one group's measured value. This design may miss by another amount.", "quench_ps": 13.8, "partly_crystallised": false, "strongest_bragg_peak_of_the_cations": 0.241, "barriers_ev": {"electrons": 1.718, "holes": 1.188}, "r2scan_gap_at_one_k_point_ev": 2.209, "largest_force_left_ev_angstrom": 0.226, "structure_from_learned_potential": {"lattice_angstrom": [[9.567, 5.524, 0.0], [-9.567, 5.524, 0.0], [0.0, 0.0, 47.042]], "sites_fractional": [["Ga", 0.9972, 0.5007, 0.5943], ["Ga", 0.1665, 0.8337, 0.5966], ["Ga", 0.0011, 0.002, 0.5965], ["Ga", 0.1704, 0.3374, 0.5978], ["Ga", 0.3309, 0.6632, 0.5988], ["Ga", 0.3347, 0.1672, 0.597], ["Ga", 0.504, 0.5051, 0.597], ["Ga", 0.6647, 0.8363, 0.5972], ["Ga", 0.499, 0.0004, 0.597], ["Ga", 0.6666, 0.3326, 0.5942], ["Ga", 0.8365, 0.6712, 0.5938], ["Ga", 0.8317, 0.1697, 0.5963], ["N", 0.1674, 0.6673, 0.5835], ["N", 0.3335, 0.0004, 0.5831], ["N", 0.1683, 0.1692, 0.5834], ["N", 0.3361, 0.5007, 0.5831], ["N", 0.4958, 0.8323, 0.5835], ["N", 0.4986, 0.3355, 0.5832], ["N", 0.6689, 0.6727, 0.5826], ["N", 0.833, 0.0024, 0.5839], ["N", 0.6642, 0.1646, 0.5819], ["N", 0.8317, 0.5025, 0.5809], ["N", 0.0029, 0.8369, 0.5822], ["N", 0.0015, 0.333, 0.5831], ["Ga", 0.1678, 0.6672, 0.5416], ["Ga", 0.3337, 0.0002, 0.5415], ["Ga", 0.1672, 0.1674, 0.5418], ["Ga", 0.3336, 0.5001, 0.5417], ["Ga", 0.4989, 0.8328, 0.5419], ["Ga", 0.4992, 0.3338, 0.5415], ["Ga", 0.6664, 0.6675, 0.5412], ["Ga", 0.8331, 1.0, 0.5418], ["Ga", 0.666, 0.1657, 0.5408], ["Ga", 0.8331, 0.5003, 0.5402], ["Ga", 0.001, 0.8342, 0.5409], ["Ga", 0.0006, 0.3326, 0.5414], ["N", 0.0, 0.5, 0.5276], ["N", 0.1667, 0.8333, 0.5276], ["N", 0.0, 0.0, 0.5276], ["N", 0.1667, 0.3333, 0.5276], ["N", 0.3333, 0.6667, 0.5276], ["N", 0.3333, 0.1667, 0.5276], ["N", 0.5, 0.5, 0.5276], ["N", 0.6667, 0.8333, 0.5276], ["N", 0.5, 0.0, 0.5276], ["N", 0.6667, 0.3333, 0.5276], ["N", 0.8333, 0.6667, 0.5276], ["N", 0.8333, 0.1667, 0.5276], ["Ga", 0.0, 0.5, 0.486], ["Ga", 0.1667, 0.8333, 0.486], ["Ga", 0.0, 0.0, 0.486], ["Ga", 0.1667, 0.3333, 0.486], ["Ga", 0.3333, 0.6667, 0.486], ["Ga", 0.3333, 0.1667, 0.486], ["Ga", 0.5, 0.5, 0.486], ["Ga", 0.6667, 0.8333, 0.486], ["Ga", 0.5, 0.0, 0.486], ["Ga", 0.6667, 0.3333, 0.486], ["Ga", 0.8333, 0.6667, 0.486], ["Ga", 0.8333, 0.1667, 0.486], ["N", 0.1667, 0.6667, 0.4724], ["N", 0.3333, 1.0, 0.4724], ["N", 0.1667, 0.1667, 0.4724], ["N", 0.3333, 0.5, 0.4724], ["N", 0.5, 0.8333, 0.4724], ["N", 0.5, 0.3333, 0.4724], ["N", 0.6667, 0.6667, 0.4724], ["N", 0.8333, 1.0, 0.4724], ["N", 0.6667, 0.1667, 0.4724], ["N", 0.8333, 0.5, 0.4724], ["N", 0.0, 0.8333, 0.4724], ["N", 1.0, 0.3333, 0.4724], ["Ga", 0.1667, 0.6667, 0.4308], ["Ga", 0.3333, 1.0, 0.4308], ["Ga", 0.1667, 0.1667, 0.4308], ["Ga", 0.3333, 0.5, 0.4308], ["Ga", 0.5, 0.8333, 0.4308], ["Ga", 0.5, 0.3333, 0.4308], ["Ga", 0.6667, 0.6667, 0.4308], ["Ga", 0.8333, 1.0, 0.4308], ["Ga", 0.6667, 0.1667, 0.4308], ["Ga", 0.8333, 0.5, 0.4308], ["Ga", 0.0, 0.8333, 0.4308], ["Ga", 1.0, 0.3333, 0.4308], ["N", 0.0, 0.5, 0.4172], ["N", 0.1667, 0.8333, 0.4172], ["N", 0.0, 0.0, 0.4172], ["N", 0.1667, 0.3333, 0.4172], ["N", 0.3333, 0.6667, 0.4172], ["N", 0.3333, 0.1667, 0.4172], ["N", 0.5, 0.5, 0.4172], ["N", 0.6667, 0.8333, 0.4172], ["N", 0.5, 0.0, 0.4172], ["N", 0.6667, 0.3333, 0.4172], ["N", 0.8333, 0.6667, 0.4172], ["N", 0.8333, 0.1667, 0.4172], ["Ga", 0.0, 0.5, 0.3756], ["Ga", 0.1667, 0.8333, 0.3756], ["Ga", 0.0, 0.0, 0.3756], ["Ga", 0.1667, 0.3333, 0.3756], ["Ga", 0.3333, 0.6667, 0.3756], ["Ga", 0.3333, 0.1667, 0.3756], ["Ga", 0.5, 0.5, 0.3756], ["Ga", 0.6667, 0.8333, 0.3756], ["Ga", 0.5, 0.0, 0.3756], ["Ga", 0.6667, 0.3333, 0.3756], ["Ga", 0.8333, 0.6667, 0.3756], ["Ga", 0.8333, 0.1667, 0.3756], ["N", 0.1667, 0.6667, 0.362], ["N", 0.3333, 1.0, 0.362], ["N", 0.1667, 0.1667, 0.362], ["N", 0.3333, 0.5, 0.362], ["N", 0.5, 0.8333, 0.362], ["N", 0.5, 0.3333, 0.362], ["N", 0.6667, 0.6667, 0.362], ["N", 0.8333, 1.0, 0.362], ["N", 0.6667, 0.1667, 0.362], ["N", 0.8333, 0.5, 0.362], ["N", 0.0, 0.8333, 0.362], ["N", 1.0, 0.3333, 0.362], ["H", 0.3333, 1.0, 0.3403], ["H", 0.1667, 0.1667, 0.3403], ["H", 0.3333, 0.5, 0.3403], ["H", 0.5, 0.8333, 0.3403], ["H", 0.6667, 0.6667, 0.3403], ["H", 0.6667, 0.1667, 0.3403], ["H", 0.8333, 0.5, 0.3403], ["H", 0.0, 0.8333, 0.3403], ["H", 1.0, 0.3333, 0.3403], ["Ga", 0.9966, 0.5019, 0.9998], ["Ga", 0.1693, 0.8394, 0.9989], ["Ga", 0.007, 0.0048, 0.9975], ["Ga", 0.1656, 0.3378, 0.9993], ["Ga", 0.3338, 0.6751, 0.0012], ["Ga", 0.3347, 0.1709, 0.0005], ["Ga", 0.4943, 0.5026, 0.0042], ["Ga", 0.6659, 0.8345, 0.0028], ["Ga", 0.5014, 0.0034, 0.0008], ["Ga", 0.6675, 0.3374, 0.0007], ["Ga", 0.8321, 0.6687, 0.0], ["Ga", 0.8341, 0.169, 0.9991], ["N", 0.1642, 0.6703, 0.0131], ["N", 0.3354, 0.0039, 0.0141], ["N", 0.1677, 0.1733, 0.0133], ["N", 0.3284, 0.5043, 0.0141], ["N", 0.5007, 0.8373, 0.0152], ["N", 0.5, 0.3371, 0.0146], ["N", 0.6654, 0.668, 0.0147], ["N", 0.8382, 0.0036, 0.0125], ["N", 0.6694, 0.1711, 0.0129], ["N", 0.8315, 0.5037, 0.0143], ["N", 0.9999, 0.8351, 0.0123], ["N", 0.9986, 0.3335, 0.0133], ["Ga", 0.1658, 0.6673, 0.0548], ["Ga", 0.3334, 0.0002, 0.0552], ["Ga", 0.1665, 0.1675, 0.0547], ["Ga", 0.3316, 0.5001, 0.0557], ["Ga", 0.4998, 0.8338, 0.056], ["Ga", 0.4999, 0.3328, 0.0557], ["Ga", 0.6675, 0.6671, 0.056], ["Ga", 0.8356, 0.0016, 0.0546], ["Ga", 0.6674, 0.1673, 0.055], ["Ga", 0.8333, 0.5006, 0.0553], ["Ga", 0.0003, 0.8338, 0.0544], ["Ga", 0.9999, 0.3332, 0.0549], ["N", 0.0, 0.5, 0.0688], ["N", 0.1667, 0.8333, 0.0688], ["N", 0.0, 0.0, 0.0688], ["N", 0.1667, 0.3333, 0.0688], ["N", 0.3333, 0.6667, 0.0688], ["N", 0.3333, 0.1667, 0.0688], ["N", 0.5, 0.5, 0.0688], ["N", 0.6667, 0.8333, 0.0688], ["N", 0.5, 0.0, 0.0688], ["N", 0.6667, 0.3333, 0.0688], ["N", 0.8333, 0.6667, 0.0688], ["N", 0.8333, 0.1667, 0.0688], ["Ga", 0.0, 0.5, 0.1104], ["Ga", 0.1667, 0.8333, 0.1104], ["Ga", 0.0, 0.0, 0.1104], ["Ga", 0.1667, 0.3333, 0.1104], ["Ga", 0.3333, 0.6667, 0.1104], ["Ga", 0.3333, 0.1667, 0.1104], ["Ga", 0.5, 0.5, 0.1104], ["Ga", 0.6667, 0.8333, 0.1104], ["Ga", 0.5, 0.0, 0.1104], ["Ga", 0.6667, 0.3333, 0.1104], ["Ga", 0.8333, 0.6667, 0.1104], ["Ga", 0.8333, 0.1667, 0.1104], ["N", 0.1667, 0.6667, 0.124], ["N", 0.3333, 1.0, 0.124], ["N", 0.1667, 0.1667, 0.124], ["N", 0.3333, 0.5, 0.124], ["N", 0.5, 0.8333, 0.124], ["N", 0.5, 0.3333, 0.124], ["N", 0.6667, 0.6667, 0.124], ["N", 0.8333, 1.0, 0.124], ["N", 0.6667, 0.1667, 0.124], ["N", 0.8333, 0.5, 0.124], ["N", 0.0, 0.8333, 0.124], ["N", 1.0, 0.3333, 0.124], ["Ga", 0.1667, 0.6667, 0.1656], ["Ga", 0.3333, 1.0, 0.1656], ["Ga", 0.1667, 0.1667, 0.1656], ["Ga", 0.3333, 0.5, 0.1656], ["Ga", 0.5, 0.8333, 0.1656], ["Ga", 0.5, 0.3333, 0.1656], ["Ga", 0.6667, 0.6667, 0.1656], ["Ga", 0.8333, 1.0, 0.1656], ["Ga", 0.6667, 0.1667, 0.1656], ["Ga", 0.8333, 0.5, 0.1656], ["Ga", 0.0, 0.8333, 0.1656], ["Ga", 1.0, 0.3333, 0.1656], ["N", 0.0, 0.5, 0.1792], ["N", 0.1667, 0.8333, 0.1792], ["N", 0.0, 0.0, 0.1792], ["N", 0.1667, 0.3333, 0.1792], ["N", 0.3333, 0.6667, 0.1792], ["N", 0.3333, 0.1667, 0.1792], ["N", 0.5, 0.5, 0.1792], ["N", 0.6667, 0.8333, 0.1792], ["N", 0.5, 0.0, 0.1792], ["N", 0.6667, 0.3333, 0.1792], ["N", 0.8333, 0.6667, 0.1792], ["N", 0.8333, 0.1667, 0.1792], ["Ga", 0.0, 0.5, 0.2208], ["Ga", 0.1667, 0.8333, 0.2208], ["Ga", 0.0, 0.0, 0.2208], ["Ga", 0.1667, 0.3333, 0.2208], ["Ga", 0.3333, 0.6667, 0.2208], ["Ga", 0.3333, 0.1667, 0.2208], ["Ga", 0.5, 0.5, 0.2208], ["Ga", 0.6667, 0.8333, 0.2208], ["Ga", 0.5, 0.0, 0.2208], ["Ga", 0.6667, 0.3333, 0.2208], ["Ga", 0.8333, 0.6667, 0.2208], ["Ga", 0.8333, 0.1667, 0.2208], ["N", 0.1667, 0.6667, 0.2344], ["N", 0.3333, 1.0, 0.2344], ["N", 0.1667, 0.1667, 0.2344], ["N", 0.3333, 0.5, 0.2344], ["N", 0.5, 0.8333, 0.2344], ["N", 0.5, 0.3333, 0.2344], ["N", 0.6667, 0.6667, 0.2344], ["N", 0.8333, 1.0, 0.2344], ["N", 0.6667, 0.1667, 0.2344], ["N", 0.8333, 0.5, 0.2344], ["N", 0.0, 0.8333, 0.2344], ["N", 1.0, 0.3333, 0.2344], ["H", 0.3333, 1.0, 0.2561], ["H", 0.1667, 0.1667, 0.2561], ["H", 0.3333, 0.5, 0.2561], ["H", 0.5, 0.8333, 0.2561], ["H", 0.6667, 0.6667, 0.2561], ["H", 0.6667, 0.1667, 0.2561], ["H", 0.8333, 0.5, 0.2561], ["H", 0.0, 0.8333, 0.2561], ["H", 1.0, 0.3333, 0.2561], ["O", 0.2996, 0.2279, 0.9104], ["O", 0.9585, 0.4711, 0.6318], ["Ta", 0.9206, 0.9851, 0.8815], ["O", 0.5012, 0.3961, 0.8572], ["O", 0.0402, 0.0008, 0.7239], ["Ta", 0.5089, 0.1546, 0.8215], ["Ta", 0.2303, 0.0368, 0.7162], ["O", 0.3244, 0.9952, 0.9155], ["O", 0.4424, 0.7771, 0.8527], ["O", 0.1183, 0.4918, 0.8076], ["Ta", 0.6832, 0.9759, 0.9394], ["O", 0.4359, 0.0495, 0.7813], ["O", 0.2553, 0.7143, 0.911], ["O", 0.6585, 0.533, 0.7144], ["Ta", 0.6554, 0.014, 0.6632], ["Ta", 0.8082, 0.902, 0.8174], ["Ga", 0.0653, 0.7313, 0.7602], ["Ga", 0.1686, 0.1559, 0.6521], ["O", 0.8335, 0.1621, 0.957], ["O", 0.3244, 0.147, 0.6368], ["O", 0.3284, 0.6274, 0.6369], ["O", 0.4757, 0.5055, 0.9629], ["O", 0.1794, 0.4169, 0.7219], ["O", 0.8732, 0.8455, 0.7873], ["O", 0.4137, 0.3981, 0.7514], ["O", 0.6059, 0.0503, 0.8129], ["Ga", 0.8459, 0.5714, 0.7104], ["O", 0.8594, 0.8291, 0.6842], ["Ta", 0.0721, 0.3679, 0.8706], ["O", 0.4314, 0.8234, 0.7425], ["O", 0.525, 0.0973, 0.8581], ["O", 0.8495, 0.6764, 0.6341], ["O", 0.4918, 0.0052, 0.6374], ["O", 0.1294, 0.2917, 0.7794], ["Ta", 0.9888, 0.8161, 0.6611], ["O", 0.0136, 0.9971, 0.6355], ["O", 0.0537, 0.9711, 0.9042], ["O", 0.5187, 0.9891, 0.962], ["O", 0.0111, 0.375, 0.6768], ["O", 0.52, 0.8454, 0.6821], ["O", 0.7349, 0.8304, 0.7363], ["Ta", 0.7771, 0.2326, 0.7368], ["O", 0.894, 0.4301, 0.7199], ["Ta", 0.5815, 0.5199, 0.8203], ["Ga", 0.4968, 0.6811, 0.6545], ["Ga", 0.7619, 0.7146, 0.7609], ["O", 0.3453, 0.5837, 0.7769], ["O", 0.9465, 0.3076, 0.841], ["O", 0.2081, 0.8721, 0.9602], ["O", 0.0112, 0.388, 0.9065], ["Ta", 0.3509, 0.8656, 0.9352], ["O", 0.6278, 0.8442, 0.7952], ["O", 0.7407, 0.9543, 0.8562], ["O", 0.2155, 0.8981, 0.7418], ["Ta", 0.9871, 0.2935, 0.7993], ["O", 0.4124, 0.5416, 0.682], ["O", 0.1636, 0.8426, 0.6363], ["O", 0.3999, 0.209, 0.706], ["Ga", 0.0919, 0.5249, 0.7213], ["O", 0.5282, 0.9053, 0.9144], ["O", 0.1182, 0.608, 0.755], ["O", 0.649, 0.067, 0.7542], ["O", 0.7098, 0.6891, 0.8342], ["Ta", 0.5246, 0.3617, 0.7289], ["O", 0.7888, 0.648, 0.961], ["Ga", 0.6874, 0.5046, 0.6474], ["Ta", 0.2518, 0.0176, 0.7833], ["O", 0.2372, 0.3512, 0.866], ["O", 0.1096, 0.8394, 0.7921], ["O", 0.0016, 0.1709, 0.8821], ["O", 0.9502, 0.9284, 0.8456], ["O", 0.8717, 0.307, 0.7721], ["O", 0.2505, 0.1316, 0.7545], ["O", 0.5854, 0.4824, 0.9091], ["Ta", 0.2189, 0.4319, 0.6778], ["O", 0.6348, 0.2945, 0.7437], ["O", 0.7742, 0.4626, 0.6763], ["O", 0.8781, 0.142, 0.7262], ["O", 0.9568, 0.4717, 0.9627], ["O", 0.0523, 0.0155, 0.9599], ["O", 0.6394, 0.8455, 0.6362], ["Ta", 0.3081, 0.6191, 0.8131], ["O", 0.3544, 0.8021, 0.8019], ["O", 0.1984, 0.5577, 0.8586], ["O", 0.1951, 0.2548, 0.6859], ["O", 0.3436, 0.6893, 0.9617], ["Ga", 0.9871, 0.3494, 0.9442], ["O", 0.6989, 0.1759, 0.6868], ["Ta", 0.8653, 0.9667, 0.713], ["O", 0.1502, 0.9959, 0.6774], ["Ga", 0.3651, 0.8021, 0.7058], ["O", 0.3368, 0.949, 0.6926], ["O", 0.8975, 0.0958, 0.807], ["O", 0.165, 0.3764, 0.959], ["Ga", 0.3287, 0.5327, 0.9449], ["O", 0.6072, 0.3447, 0.815], ["Ga", 0.3413, 0.6765, 0.8827], ["Ta", 0.2035, 0.0537, 0.9344], ["O", 0.6366, 0.5668, 0.7822], ["O", 0.7905, 0.9488, 0.9131], ["O", 0.6388, 0.347, 0.9617], ["Ga", 0.2648, 0.4235, 0.7558], ["O", 0.5518, 0.5428, 0.6362], ["O", 0.3746, 0.5448, 0.9064], ["O", 0.2232, 0.6297, 0.6936], ["O", 0.6733, 0.3428, 0.6328], ["Ga", 0.5809, 0.9626, 0.8501], ["Ta", 0.6308, 0.4956, 0.9465], ["Ta", 0.8472, 0.3471, 0.6593], ["O", 0.3325, 0.1713, 0.9622], ["Ga", 0.3261, 0.9888, 0.6538], ["O", 0.6626, 0.8389, 0.9636], ["Ta", 0.5172, 0.9087, 0.7767], ["Ta", 0.3938, 0.3856, 0.8876], ["O", 0.7928, 0.1723, 0.6355], ["O", 0.8932, 0.6766, 0.7444], ["O", 0.1818, 0.325, 0.637], ["O", 0.3146, 0.1114, 0.8189], ["O", 0.8124, 0.02, 0.6779], ["O", 0.4216, 0.5371, 0.8247], ["O", 0.0017, 0.7005, 0.6879]]}, "structure_after_r2scan": {"lattice_angstrom": [[9.567, 5.524, 0.0], [-9.567, 5.524, 0.0], [0.0, 0.0, 47.042]], "sites_fractional": [["Ga", 0.9955, 0.4947, 0.595], ["Ga", 0.166, 0.8292, 0.5962], ["Ga", 1.0, 0.9965, 0.597], ["Ga", 0.1688, 0.3326, 0.5993], ["Ga", 0.3312, 0.6622, 0.5973], ["Ga", 0.3337, 0.1625, 0.5971], ["Ga", 0.5025, 0.5004, 0.5973], ["Ga", 0.6632, 0.8313, 0.5968], ["Ga", 0.4984, 0.996, 0.5971], ["Ga", 0.6655, 0.3284, 0.5942], ["Ga", 0.8345, 0.6662, 0.5944], ["Ga", 0.831, 0.1635, 0.596], ["N", 0.164, 0.662, 0.5832], ["N", 0.333, 0.9965, 0.583], ["N", 0.1671, 0.165, 0.5839], ["N", 0.3343, 0.4954, 0.5834], ["N", 0.4971, 0.8308, 0.5827], ["N", 0.4976, 0.3315, 0.5833], ["N", 0.6676, 0.6676, 0.5828], ["N", 0.8329, 0.9971, 0.5837], ["N", 0.664, 0.1612, 0.5821], ["N", 0.8307, 0.4987, 0.5813], ["N", 0.0011, 0.8316, 0.5824], ["N", 0.0011, 0.3282, 0.5833], ["Ga", 0.1669, 0.6663, 0.5415], ["Ga", 0.3338, 0.9999, 0.5415], ["Ga", 0.167, 0.1672, 0.5422], ["Ga", 0.3332, 0.4989, 0.542], ["Ga", 0.4994, 0.8331, 0.5416], ["Ga", 0.499, 0.3334, 0.5416], ["Ga", 0.6664, 0.6669, 0.5413], ["Ga", 0.8333, 0.9994, 0.5417], ["Ga", 0.666, 0.1653, 0.541], ["Ga", 0.8332, 0.5001, 0.5405], ["Ga", 0.0005, 0.8336, 0.5411], ["Ga", 0.0009, 0.3323, 0.5417], ["N", 0.0, 0.5, 0.5276], ["N", 0.1667, 0.8333, 0.5276], ["N", 0.0, 0.0, 0.5276], ["N", 0.1667, 0.3333, 0.5276], ["N", 0.3333, 0.6667, 0.5276], ["N", 0.3333, 0.1667, 0.5276], ["N", 0.5, 0.5, 0.5276], ["N", 0.6667, 0.8333, 0.5276], ["N", 0.5, 0.0, 0.5276], ["N", 0.6667, 0.3333, 0.5276], ["N", 0.8333, 0.6667, 0.5276], ["N", 0.8333, 0.1667, 0.5276], ["Ga", 0.0, 0.5, 0.486], ["Ga", 0.1667, 0.8333, 0.486], ["Ga", 0.0, 0.0, 0.486], ["Ga", 0.1667, 0.3333, 0.486], ["Ga", 0.3333, 0.6667, 0.486], ["Ga", 0.3333, 0.1667, 0.486], ["Ga", 0.5, 0.5, 0.486], ["Ga", 0.6667, 0.8333, 0.486], ["Ga", 0.5, 0.0, 0.486], ["Ga", 0.6667, 0.3333, 0.486], ["Ga", 0.8333, 0.6667, 0.486], ["Ga", 0.8333, 0.1667, 0.486], ["N", 0.1667, 0.6667, 0.4724], ["N", 0.3333, 1.0, 0.4724], ["N", 0.1667, 0.1667, 0.4724], ["N", 0.3333, 0.5, 0.4724], ["N", 0.5, 0.8333, 0.4724], ["N", 0.5, 0.3333, 0.4724], ["N", 0.6667, 0.6667, 0.4724], ["N", 0.8333, 1.0, 0.4724], ["N", 0.6667, 0.1667, 0.4724], ["N", 0.8333, 0.5, 0.4724], ["N", 0.0, 0.8333, 0.4724], ["N", 1.0, 0.3333, 0.4724], ["Ga", 0.1667, 0.6667, 0.4308], ["Ga", 0.3333, 1.0, 0.4308], ["Ga", 0.1667, 0.1667, 0.4308], ["Ga", 0.3333, 0.5, 0.4308], ["Ga", 0.5, 0.8333, 0.4308], ["Ga", 0.5, 0.3333, 0.4308], ["Ga", 0.6667, 0.6667, 0.4308], ["Ga", 0.8333, 1.0, 0.4308], ["Ga", 0.6667, 0.1667, 0.4308], ["Ga", 0.8333, 0.5, 0.4308], ["Ga", 0.0, 0.8333, 0.4308], ["Ga", 1.0, 0.3333, 0.4308], ["N", 0.0, 0.5, 0.4172], ["N", 0.1667, 0.8333, 0.4172], ["N", 0.0, 0.0, 0.4172], ["N", 0.1667, 0.3333, 0.4172], ["N", 0.3333, 0.6667, 0.4172], ["N", 0.3333, 0.1667, 0.4172], ["N", 0.5, 0.5, 0.4172], ["N", 0.6667, 0.8333, 0.4172], ["N", 0.5, 0.0, 0.4172], ["N", 0.6667, 0.3333, 0.4172], ["N", 0.8333, 0.6667, 0.4172], ["N", 0.8333, 0.1667, 0.4172], ["Ga", 0.0, 0.5, 0.3756], ["Ga", 0.1667, 0.8333, 0.3756], ["Ga", 0.0, 0.0, 0.3756], ["Ga", 0.1667, 0.3333, 0.3756], ["Ga", 0.3333, 0.6667, 0.3756], ["Ga", 0.3333, 0.1667, 0.3756], ["Ga", 0.5, 0.5, 0.3756], ["Ga", 0.6667, 0.8333, 0.3756], ["Ga", 0.5, 0.0, 0.3756], ["Ga", 0.6667, 0.3333, 0.3756], ["Ga", 0.8333, 0.6667, 0.3756], ["Ga", 0.8333, 0.1667, 0.3756], ["N", 0.1667, 0.6667, 0.362], ["N", 0.3333, 1.0, 0.362], ["N", 0.1667, 0.1667, 0.362], ["N", 0.3333, 0.5, 0.362], ["N", 0.5, 0.8333, 0.362], ["N", 0.5, 0.3333, 0.362], ["N", 0.6667, 0.6667, 0.362], ["N", 0.8333, 1.0, 0.362], ["N", 0.6667, 0.1667, 0.362], ["N", 0.8333, 0.5, 0.362], ["N", 0.0, 0.8333, 0.362], ["N", 1.0, 0.3333, 0.362], ["H", 0.3333, 1.0, 0.3403], ["H", 0.1667, 0.1667, 0.3403], ["H", 0.3333, 0.5, 0.3403], ["H", 0.5, 0.8333, 0.3403], ["H", 0.6667, 0.6667, 0.3403], ["H", 0.6667, 0.1667, 0.3403], ["H", 0.8333, 0.5, 0.3403], ["H", 0.0, 0.8333, 0.3403], ["H", 1.0, 0.3333, 0.3403], ["Ga", 0.9983, 0.5004, 0.9982], ["Ga", 0.1709, 0.8392, 0.9983], ["Ga", 0.0069, 0.0037, 0.9978], ["Ga", 0.1666, 0.3368, 0.9997], ["Ga", 0.3353, 0.6749, 0.0012], ["Ga", 0.3349, 0.1705, 0.9998], ["Ga", 0.4965, 0.5022, 0.0042], ["Ga", 0.6679, 0.8346, 0.0014], ["Ga", 0.5037, 0.0034, 0.0005], ["Ga", 0.6675, 0.3359, 0.0006], ["Ga", 0.8332, 0.668, 0.9993], ["Ga", 0.8346, 0.1682, 0.9999], ["N", 0.1648, 0.6696, 0.0126], ["N", 0.3369, 0.0039, 0.0136], ["N", 0.1684, 0.1721, 0.0134], ["N", 0.3305, 0.5041, 0.0142], ["N", 0.5033, 0.8373, 0.0148], ["N", 0.5005, 0.336, 0.0145], ["N", 0.6676, 0.6687, 0.0143], ["N", 0.8385, 0.0026, 0.0128], ["N", 0.6699, 0.1708, 0.0133], ["N", 0.8339, 0.5028, 0.0134], ["N", 0.0012, 0.834, 0.0121], ["N", 0.9997, 0.3339, 0.0133], ["Ga", 0.1655, 0.6671, 0.0545], ["Ga", 0.3336, 0.0003, 0.0549], ["Ga", 0.1667, 0.1674, 0.0548], ["Ga", 0.3318, 0.5002, 0.0557], ["Ga", 0.5004, 0.8339, 0.0557], ["Ga", 0.4997, 0.3325, 0.0557], ["Ga", 0.6678, 0.6675, 0.0557], ["Ga", 0.8351, 0.001, 0.0547], ["Ga", 0.6672, 0.1672, 0.0551], ["Ga", 0.8338, 0.5007, 0.0548], ["Ga", 0.0004, 0.8335, 0.0543], ["Ga", 1.0, 0.3336, 0.0548], ["N", 0.0, 0.5, 0.0688], ["N", 0.1667, 0.8333, 0.0688], ["N", 0.0, 0.0, 0.0688], ["N", 0.1667, 0.3333, 0.0688], ["N", 0.3333, 0.6667, 0.0688], ["N", 0.3333, 0.1667, 0.0688], ["N", 0.5, 0.5, 0.0688], ["N", 0.6667, 0.8333, 0.0688], ["N", 0.5, 0.0, 0.0688], ["N", 0.6667, 0.3333, 0.0688], ["N", 0.8333, 0.6667, 0.0688], ["N", 0.8333, 0.1667, 0.0688], ["Ga", 0.0, 0.5, 0.1104], ["Ga", 0.1667, 0.8333, 0.1104], ["Ga", 0.0, 0.0, 0.1104], ["Ga", 0.1667, 0.3333, 0.1104], ["Ga", 0.3333, 0.6667, 0.1104], ["Ga", 0.3333, 0.1667, 0.1104], ["Ga", 0.5, 0.5, 0.1104], ["Ga", 0.6667, 0.8333, 0.1104], ["Ga", 0.5, 0.0, 0.1104], ["Ga", 0.6667, 0.3333, 0.1104], ["Ga", 0.8333, 0.6667, 0.1104], ["Ga", 0.8333, 0.1667, 0.1104], ["N", 0.1667, 0.6667, 0.124], ["N", 0.3333, 1.0, 0.124], ["N", 0.1667, 0.1667, 0.124], ["N", 0.3333, 0.5, 0.124], ["N", 0.5, 0.8333, 0.124], ["N", 0.5, 0.3333, 0.124], ["N", 0.6667, 0.6667, 0.124], ["N", 0.8333, 1.0, 0.124], ["N", 0.6667, 0.1667, 0.124], ["N", 0.8333, 0.5, 0.124], ["N", 0.0, 0.8333, 0.124], ["N", 1.0, 0.3333, 0.124], ["Ga", 0.1667, 0.6667, 0.1656], ["Ga", 0.3333, 1.0, 0.1656], ["Ga", 0.1667, 0.1667, 0.1656], ["Ga", 0.3333, 0.5, 0.1656], ["Ga", 0.5, 0.8333, 0.1656], ["Ga", 0.5, 0.3333, 0.1656], ["Ga", 0.6667, 0.6667, 0.1656], ["Ga", 0.8333, 1.0, 0.1656], ["Ga", 0.6667, 0.1667, 0.1656], ["Ga", 0.8333, 0.5, 0.1656], ["Ga", 0.0, 0.8333, 0.1656], ["Ga", 1.0, 0.3333, 0.1656], ["N", 0.0, 0.5, 0.1792], ["N", 0.1667, 0.8333, 0.1792], ["N", 0.0, 0.0, 0.1792], ["N", 0.1667, 0.3333, 0.1792], ["N", 0.3333, 0.6667, 0.1792], ["N", 0.3333, 0.1667, 0.1792], ["N", 0.5, 0.5, 0.1792], ["N", 0.6667, 0.8333, 0.1792], ["N", 0.5, 0.0, 0.1792], ["N", 0.6667, 0.3333, 0.1792], ["N", 0.8333, 0.6667, 0.1792], ["N", 0.8333, 0.1667, 0.1792], ["Ga", 0.0, 0.5, 0.2208], ["Ga", 0.1667, 0.8333, 0.2208], ["Ga", 0.0, 0.0, 0.2208], ["Ga", 0.1667, 0.3333, 0.2208], ["Ga", 0.3333, 0.6667, 0.2208], ["Ga", 0.3333, 0.1667, 0.2208], ["Ga", 0.5, 0.5, 0.2208], ["Ga", 0.6667, 0.8333, 0.2208], ["Ga", 0.5, 0.0, 0.2208], ["Ga", 0.6667, 0.3333, 0.2208], ["Ga", 0.8333, 0.6667, 0.2208], ["Ga", 0.8333, 0.1667, 0.2208], ["N", 0.1667, 0.6667, 0.2344], ["N", 0.3333, 1.0, 0.2344], ["N", 0.1667, 0.1667, 0.2344], ["N", 0.3333, 0.5, 0.2344], ["N", 0.5, 0.8333, 0.2344], ["N", 0.5, 0.3333, 0.2344], ["N", 0.6667, 0.6667, 0.2344], ["N", 0.8333, 1.0, 0.2344], ["N", 0.6667, 0.1667, 0.2344], ["N", 0.8333, 0.5, 0.2344], ["N", 0.0, 0.8333, 0.2344], ["N", 1.0, 0.3333, 0.2344], ["H", 0.3333, 1.0, 0.2561], ["H", 0.1667, 0.1667, 0.2561], ["H", 0.3333, 0.5, 0.2561], ["H", 0.5, 0.8333, 0.2561], ["H", 0.6667, 0.6667, 0.2561], ["H", 0.6667, 0.1667, 0.2561], ["H", 0.8333, 0.5, 0.2561], ["H", 0.0, 0.8333, 0.2561], ["H", 1.0, 0.3333, 0.2561], ["O", 0.2841, 0.2169, 0.9097], ["O", 0.9449, 0.449, 0.6318], ["Ta", 0.9258, 0.9686, 0.8791], ["O", 0.482, 0.3541, 0.8576], ["O", 0.0635, 0.0037, 0.7266], ["Ta", 0.5107, 0.106, 0.8264], ["Ta", 0.2467, 0.0294, 0.7155], ["O", 0.3326, 0.9993, 0.9156], ["O", 0.4217, 0.7068, 0.8539], ["O", 0.1363, 0.4146, 0.82], ["Ta", 0.6952, 0.9823, 0.9387], ["O", 0.4358, 0.0071, 0.7864], ["O", 0.2638, 0.7198, 0.9111], ["O", 0.6702, 0.5093, 0.7225], ["Ta", 0.6503, 0.988, 0.6631], ["Ta", 0.7943, 0.8323, 0.8187], ["Ga", 0.0699, 0.7319, 0.7628], ["Ga", 0.1656, 0.1421, 0.6524], ["O", 0.8347, 0.162, 0.9589], ["O", 0.322, 0.1364, 0.6367], ["O", 0.3269, 0.6364, 0.6349], ["O", 0.4805, 0.5031, 0.9634], ["O", 0.1483, 0.376, 0.7255], ["O", 0.8462, 0.7704, 0.788], ["O", 0.4079, 0.402, 0.7437], ["O", 0.5996, 0.9944, 0.8172], ["Ga", 0.8554, 0.5452, 0.7111], ["O", 0.8843, 0.8283, 0.6869], ["Ta", 0.0529, 0.3419, 0.8683], ["O", 0.4363, 0.8026, 0.7439], ["O", 0.5068, 0.0312, 0.8619], ["O", 0.8452, 0.6642, 0.635], ["O", 0.4872, 0.9909, 0.6373], ["O", 0.1204, 0.2306, 0.7818], ["Ta", 0.9946, 0.7993, 0.6611], ["O", 0.0125, 0.9834, 0.6359], ["O", 0.0515, 0.9572, 0.9047], ["O", 0.5275, 0.9911, 0.9619], ["O", 0.9956, 0.3531, 0.6771], ["O", 0.5057, 0.8179, 0.6814], ["O", 0.7463, 0.8068, 0.7381], ["Ta", 0.7816, 0.2104, 0.7442], ["O", 0.8956, 0.4067, 0.7255], ["Ta", 0.584, 0.4577, 0.8199], ["Ga", 0.4794, 0.6616, 0.6542], ["Ga", 0.7463, 0.6537, 0.7572], ["O", 0.3073, 0.5313, 0.7748], ["O", 0.9059, 0.2596, 0.8411], ["O", 0.2112, 0.8738, 0.9595], ["O", 0.9867, 0.3079, 0.9059], ["Ta", 0.3622, 0.8698, 0.9345], ["O", 0.613, 0.784, 0.7974], ["O", 0.7275, 0.8934, 0.8576], ["O", 0.2238, 0.8946, 0.7437], ["Ta", 0.9771, 0.2273, 0.8046], ["O", 0.3829, 0.517, 0.6804], ["O", 0.1646, 0.8324, 0.636], ["O", 0.4173, 0.2054, 0.7035], ["Ga", 0.0941, 0.5102, 0.7313], ["O", 0.5373, 0.9049, 0.9142], ["O", 0.1085, 0.5951, 0.7643], ["O", 0.661, 0.0379, 0.7613], ["O", 0.705, 0.6275, 0.8341], ["Ta", 0.5193, 0.3315, 0.7329], ["O", 0.7895, 0.6439, 0.9603], ["Ga", 0.6835, 0.492, 0.6486], ["Ta", 0.273, 0.0181, 0.7839], ["O", 0.2496, 0.3831, 0.8669], ["O", 0.1163, 0.8523, 0.793], ["O", 0.0314, 0.1439, 0.8662], ["O", 0.9364, 0.8695, 0.8471], ["O", 0.8865, 0.2808, 0.7782], ["O", 0.3228, 0.1489, 0.7533], ["O", 0.5788, 0.4726, 0.9085], ["Ta", 0.1924, 0.3982, 0.6829], ["O", 0.6276, 0.2499, 0.7458], ["O", 0.7626, 0.4404, 0.6781], ["O", 0.8757, 0.1215, 0.7287], ["O", 0.9714, 0.4714, 0.9604], ["O", 0.0495, 0.0102, 0.9602], ["O", 0.6365, 0.8329, 0.6357], ["Ta", 0.3164, 0.5684, 0.8124], ["O", 0.3522, 0.7518, 0.8029], ["O", 0.127, 0.5336, 0.8693], ["O", 0.1795, 0.2242, 0.688], ["O", 0.3495, 0.6892, 0.9619], ["Ga", 0.99, 0.3365, 0.9438], ["O", 0.6855, 0.1541, 0.6829], ["Ta", 0.8759, 0.9506, 0.7163], ["O", 0.1606, 0.9817, 0.6776], ["Ga", 0.3633, 0.7816, 0.7076], ["O", 0.3396, 0.9327, 0.6938], ["O", 0.8847, 0.0323, 0.8082], ["O", 0.1684, 0.3715, 0.9598], ["Ga", 0.332, 0.5291, 0.9465], ["O", 0.627, 0.2968, 0.8214], ["Ga", 0.3039, 0.6301, 0.884], ["Ta", 0.1998, 0.0432, 0.935], ["O", 0.6331, 0.492, 0.7805], ["O", 0.8149, 0.9857, 0.911], ["O", 0.6383, 0.3428, 0.9616], ["Ga", 0.2407, 0.362, 0.7569], ["O", 0.5484, 0.5334, 0.6369], ["O", 0.3705, 0.5345, 0.9088], ["O", 0.2113, 0.6068, 0.7013], ["O", 0.6652, 0.3305, 0.6329], ["Ga", 0.5636, 0.8962, 0.8533], ["Ta", 0.6317, 0.4909, 0.9459], ["Ta", 0.8311, 0.3213, 0.659], ["O", 0.3307, 0.1723, 0.9614], ["Ga", 0.3272, 0.9787, 0.6542], ["O", 0.6778, 0.843, 0.962], ["Ta", 0.5177, 0.8689, 0.7796], ["Ta", 0.3892, 0.3739, 0.888], ["O", 0.7895, 0.1494, 0.6352], ["O", 0.9115, 0.6712, 0.7418], ["O", 0.1721, 0.3093, 0.6386], ["O", 0.335, 0.1065, 0.8198], ["O", 0.7918, 0.986, 0.6831], ["O", 0.4293, 0.4842, 0.8177], ["O", 0.9988, 0.6725, 0.6855]]}, "definitions": "The barrier for holes is the channel's valence edge less the insulator's, and that for electrons is the insulator's conduction edge less the channel's. By our own rule, the glass's valence edge passes over one filled level for every 20 anions, which in oxides usually puts it 0.2 to 0.7 eV under the highest, and with nitrogen can put it further. Its conduction edge passes over up to as many empty levels that are spread over fewer than ten atoms.", "run_times": ["r²SCAN and HSE06 on the channel's crystal (4 atoms): 11 s on 16 vCPUs (Intel Xeon).", "melt, quench and vibrations of the glass with PET-MAD, 6 runs (105 atoms): 2,636 to 2,889 s each on 4 vCPUs (AMD EPYC).", "r²SCAN relaxation of the glass in the DFT code, 6 runs (105 atoms): 192 to 932 s each on 16 vCPUs (AMD EPYC, Intel Xeon).", "levels of the glass in the DFT code, once with HSE06 and twice with dielectric-dependent PBE0, 6 runs (105 atoms): 303 to 545 s each on 16 vCPUs (AMD EPYC, Intel Xeon).", "melt and quench of the insulator on the channel with PET-MAD, 10 runs (289 atoms): 1,461 to 2,188 s each on 16 vCPUs (AMD EPYC).", "r²SCAN relaxation of the stack in the DFT code, 10 runs (379 atoms): 429 to 656 s each on 16 vCPUs (AMD EPYC, Intel Xeon)."]}